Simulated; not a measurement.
{"formula": "HfZr2Ni2Pd2P4", "space_group": "Pm", "property": "optical response and colour of a metal", "method": {"name": "r²SCAN", "program": "dft", "known_error": "In our tests on 21 metals, its reflectance near 633 nm missed the measured one by 4 percentage points in the median, but by 19 to 28 in copper, TiN and AuAl₂, and in an earlier test by 38 in VN."}, "notes": ["The spectrum is that of independent particles, without local fields or spin–orbit coupling. The free electrons' damping isn't calculated, but taken as 0.1 eV. The transitions between bands are smeared by 0.1 eV, and their lifetimes, which would smooth peaks and dips, are left out.", "A reflectance is a flat surface's at normal incidence, and the colour is that of its mirror reflection in daylight. They and ε are means over polarisations. The film is free-standing and has that mean ε, and the sunlight is AM1.5G. The sphere is far smaller than the wavelength, and a value for a range is a mean over photon energy."], "caution": "Some of these results are doubtful; see the notes after them.", "structure": {"cell": {"a": 6.454, "b": 3.752, "c": 7.142, "beta": 91.36}, "sites": [["Hf", "1a", 0, 0, 0], ["Zr", "1b", 0.0543, 0.5, 0.6226], ["Zr", "1b", 0.5486, 0.5, 0.4687], ["Ni", "1a", 0.8969, 0, 0.3653], ["Ni", "1b", 0.159, 0.5, 0.2509], ["Pd", "1a", 0.3736, 0, 0.752], ["Pd", "1b", 0.671, 0.5, 0.881], ["P", "1a", 0.2582, 0, 0.4099], ["P", "1a", 0.7681, 0, 0.6694], ["P", "1b", 0.2779, 0.5, 0.9526], ["P", "1b", 0.7966, 0.5, 0.1997]], "relaxed_in": "r²SCAN", "starting_structure": "a calculated one from the Open Quantum Materials Database"}, "values": {"unscreened_plasma_energy_of_free_electrons_eV": null, "polarisation_of_plasmon_and_onset": "none, as they are those of the mean ε", "lowest_plasmon_eV": null, "interband_onset_eV": null, "reflectance_percent": {"450 nm": 46, "550 nm": 48, "633 nm": 51, "650 nm": 52}, "permittivity_at_633_nm": {"ε1": 6.8, "ε2": 22}, "interband_ε2": {"0.5 eV": 19, "0.75 eV": 22, "1 eV": 30, "1.25 eV": 26, "1.5 eV": 22, "2 eV": 22, "3 eV": 14, "5 eV": 8.7}, "colour_CIELAB": {"L*": 75, "a*": 1, "b*": 3, "C*": 3}, "sunlight_absorbed_by_an_opaque_piece_percent": 49, "daylight_through_a_10_nm_film_percent": 23, "width_of_hyperbolic_range_eV": 0.0, "absorption_of_a_small_sphere_in_water_um2_per_um3": {"400 to 700 nm": 13, "700 to 1350 nm": 3.8}, "mean_interband_ε2_from_800_to_2500_nm": 24}, "ground_state": {"method": "r²SCAN", "program": "dft", "energy_above_hull_meV_per_atom": 52, "magnetic_order": "none"}, "notes_on_the_results": {"notes": ["In this method it is a semimetal, whose few free carriers depend on how the Fermi level is smeared. Their plasma energy comes out about 1.2 eV (1.4 at 33° from a, 1.2 along b and 1.0 at 34° from c), which is too rough to count as a value, and the plasmon gets none either.", "Up to 8 eV, the mean ε₂ of the transitions between bands has a local peak of 30 at 1.0 eV. It is already over 1 at 0.3 eV, the lowest energy that is looked at, so no onset is given.", "At 633 nm, depending on the polarisation, the reflectance runs from 47 to 55%, a contrast of 9 points by the unrounded values.", "The absorption of a small sphere of it in water has no strong, clear peak between 0.5 and 5 eV, but rises to 45 μm² per μm³ by 5 eV. The sphere's plasmon needs ε₁ near −3.5 and a small ε₂.", "From 5.69 eV to 7.59 eV, ε₁ is negative for one polarisation and positive for another, and that is the widest of several such stretches. But to count as hyperbolic it has to be larger in size than ε₂ in both, and no such range is 0.05 eV wide. Within that stretch it comes nearest at 6.99 eV, where ε is −0.66 + 6.4i at 44° from c and 0.68 + 6.9i at 46° from a."]}, "run_times": {"this_property": ["r²SCAN single point with independent-particle optics (11 atoms, 336 k-points, 84-point k-mesh for the optics, 160 bands, k·p interpolation between the k-points): 68 s on 16 vCPUs (AMD EPYC)."]}}